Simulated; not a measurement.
{"formula": "Hf", "space_group": "Im-3m", "property": "plasma frequency and Fermi velocity", "method": {"name": "r²SCAN", "program": "The DFT code and BoltzTraP2 26.3.1", "known_error": "In our tests on 28 metals, its plasma frequencies missed the measured ones by 13% in the median and were mostly too high, most of all in the magnets Fe and FeSn, at 1.7 and 2.6 times the measured."}, "notes": ["BoltzTraP2 interpolated the bands from 752 irreducible k-points. The sums over the Fermi surface are at 300 K, without spin–orbit coupling. The plasma frequency is Drude's, unscreened. All electrons are taken to have one mean free path λ, which isn't calculated. Correlations that make electrons heavier are left out.", "The remaining notes are on the crystal's structure and ground state.", "A real form can lie above another if it is made at high pressure or temperature. DFT can also misrank two forms, as r²SCAN puts rutile above anatase, and hcp Co above bcc."], "structure": {"cell": {"a": 3.539}, "sites": [["Hf", "2a", 0, 0, 0]], "relaxed_in": "r²SCAN", "starting_structure": "a calculated one from the Materials Project"}, "values": {"plasma_frequency_eV": 6.34, "rms_fermi_velocity_1e5_m_per_s": 4.35, "resistivity_times_mean_free_path_1e-16_ohm_m2": 5.57}, "ground_state": {"method": "r²SCAN", "program": "dft", "energy_above_hull_meV_per_atom": 208, "magnetic_order": "none"}, "notes_on_the_results": {"notes": ["The remaining notes are on the crystal's structure and ground state.", "Another structure of this formula, a measured one (COD 1539076) in space group P6_3/mmc, lies 208 meV per atom below the crystal."]}, "run_times": {"this_property": ["r²SCAN single point with band energies, 5 runs (1 atom, 13×13×13 k-mesh): from 3 s (bands at 120 k-points) to 6 s (bands at 320 k-points) on 4 vCPUs (AMD EPYC), summing to 25 s.", "BoltzTraP2, band interpolation and Boltzmann transport, 3 runs (1 atom, 2 bands): from 8 s (120 irreducible k-points) to 12 s (752 irreducible k-points) on 4 vCPUs (Intel Xeon), summing to 29 s.", "Together these used 3.6 vCPU-minutes."]}}